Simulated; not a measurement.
{"formula": "In7AlAs8", "space_group": "F-43m", "property": "surface energy and band edges", "of": {"face": "(1 1 0)", "terminations": ["In3AlAs4, with As at 2.04 Å beneath it as cut", "As, with In4As2 at 0.09 Å beneath it as cut"]}, "method": {"name": "r²SCAN+rVV10 on a slab, with HSE06 for the band edges that are marked so", "program": "dft", "known_error": "In our tests on ten faces, ionisation energies were on average 0.4 eV off in HSE06 and 0.8 in r²SCAN, and up to 1.1 and 1.7 too low (MgO), and seven faces' affinities 0.3 and 0.4 eV off on average, and up to 0.9 and 1.2; the surface energy is untested."}, "notes": ["The cut breaks 6.8 In–As (2.61 to 2.64 Å) and 1.0 Al–As (2.50 Å) bonds per nm², for the two new faces together.", "The slab's two sides differ, so its energy and stress are their means, and any pair of numbers is in the order of the terminations.", "The slab is bare and stoichiometric. A learned potential (PET-OMat) chose its cut and starting positions, from which r²SCAN+rVV10 relaxed it, with its middle held. A reconstruction may have been missed."], "caution": "The crystal's structure or ground state is in some doubt; see the notes after the results.", "structure": {"cell": {"a": 12.055}, "sites": [["In", "4a", 0, 0, 0], ["In", "24g", 0.0007, 0.25, 0.25], ["Al", "4b", 0.5, 0.5, 0.5], ["As", "16e", 0.3804, 0.3804, 0.3804], ["As", "16e", 0.875, 0.875, 0.875]], "relaxed_in": "r²SCAN+rVV10", "starting_structure": "an ordered model of a disordered alloy, made by putting other elements into a structure from the Materials Project or the Crystallography Open Database and relaxing it with the learned potential PET-OMat", "slab": {"atoms": 80, "thickness_A": 21.3, "surface_cell": {"a": 8.52, "b": 12.05, "gamma": 90.0}}}, "values": {"mean_surface_energy_J_per_m2": 0.71, "ionisation_energy_eV": [5.17, 5.13], "electron_affinity_eV": [4.77, 4.73], "ionisation_energy_hse06_eV": [5.3, 5.26], "electron_affinity_hse06_eV": [4.6, 4.56], "mean_tensile_surface_stress_averaged_over_directions_N_per_m": 0.6, "outer_atoms_move_out_from_slab_middle_A": [{"Al": -0.59, "As": {"least": 0.21, "greatest": 0.34}, "In": -0.43}, {"As": 0.15}]}, "ground_state": {"method": "r²SCAN+rVV10", "program": "dft", "energy_above_hull_meV_per_atom": 8, "magnetic_order": "none"}, "notes_on_the_results": {"notes": ["The remaining notes are on the crystal's structure and ground state.", "In r²SCAN+rVV10, a gap as narrow as this crystal's is often half the real one, or less."]}, "run_times": {"this_property": ["The learned potential PET-OMat, first guess at the structure, which DFT may not use (16 atoms): 7 s on 4 vCPUs (AMD EPYC).", "The learned potential PET-OMat, screening and relaxations of candidate slabs, 4 runs (at most 128 atoms): from 92 s (1 face) to 3.8 min (7 faces) on 16 vCPUs (AMD EPYC), summing to 9.3 min.", "r²SCAN+rVV10 single point, 19 runs: from 21 s (32 atoms, 16 k-points, cell with vacuum) to 6.5 min (96 atoms, 28 k-points, cell with vacuum) on 16 vCPUs (AMD EPYC), summing to 40 min.", "r²SCAN+rVV10 single point, 5 runs: from 31 s (32 atoms, 4 k-points, cell with vacuum) to 52 s (16 atoms, 80 k-points) on 4 vCPUs (AMD EPYC), summing to 3.7 min.", "r²SCAN+rVV10 single point (160 atoms, 16 k-points, cell with vacuum): 11 min on 32 vCPUs (AMD EPYC).", "r²SCAN+rVV10 relaxation in a fixed cell, 4 runs (cell with vacuum): from 20 s (32 atoms, 9 k-points, 4 steps) to 1.7 min (80 atoms, 6 k-points, 5 steps) on 16 vCPUs (AMD EPYC), summing to 3.6 min.", "r²SCAN+rVV10 single point with band energies, 2 runs (cell with vacuum): 39 s (48 atoms, 16 k-points, bands at 11 k-points) and 3.3 min (80 atoms, 12 k-points, bands at 14 k-points) on 16 vCPUs (AMD EPYC).", "r²SCAN+rVV10 single point with band energies (16 atoms, 4×4×4 k-mesh, bands at 1 k-point): 15 s on 4 vCPUs (AMD EPYC).", "HSE06 single point (16 atoms, 4×4×4 k-mesh): 49 s on 16 vCPUs (AMD EPYC).", "HSE06 single point, 2 runs (4 k-points, cell with vacuum): 9.9 min (32 atoms) and 65 min (48 atoms) on 16 vCPUs (AMD EPYC).", "Together these used 41 vCPU-hours.", "These runs were for 6 cuts of its faces together."]}}